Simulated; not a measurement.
{"formula": "LaSi", "space_group": "Cmcm", "property": "Bader charges", "method": {"name": "r²SCAN, with Bader's analysis of the density", "program": "our DFT code", "known_error": "In our tests on over 100 crystals, our DFT code's and VASP's mean charges of an element differed by 0.01 e in the median, and by about 0.3 e at most, in perchlorates, where our DFT code's match a calculation with all the electrons."}, "notes": ["A Bader charge is not an oxidation state: in a salt it's usually smaller, and in an alloy it also counts how the atoms share the space.", "Our own script averages the atoms' charges, and gives any maximum of the density on a bond between two like atoms of a non-metal or metalloid to those atoms.", "Electrons between the atoms, as in an electride, count as an atom's unless the density has a maximum there."], "caution": "The crystal's structure or ground state is in some doubt; see the notes after the results.", "values": {"mean_charges_e": {"La": 1.22, "Si": -1.22}, "mean_basin_volumes_Å3": {"La": 25.2, "Si": 26.4}}, "structure": {"cell": {"a": 4.61, "b": 13.471, "c": 6.648}, "sites": [["La", "4c", 0, 0.0517, 0.25], ["La", "4c", 0, 0.7755, 0.25], ["Si", "8f", 0, 0.409, 0.0638]], "relaxed_in": "r²SCAN", "starting_structure": "a calculated one from the Materials Project"}, "ground_state": {"method": "r²SCAN", "program": "our DFT code", "energy_above_hull_meV_per_atom": 0, "magnetic_order": "ferromagnetic", "kind_of_order_is_decided_in_this_method": false}, "notes_on_the_results": {"notes": ["The remaining notes are on the crystal's structure and ground state.", "DFT often gives a metal weak moments that the real one lacks, so this one's may not be real."]}, "run_times": {"this_property": ["Our DFT code, r²SCAN single point with Bader charges, 2 runs (8 atoms, 432 k-points, spin-polarised): 15 to 25 s each on 16 vCPUs (AMD EPYC)."]}}